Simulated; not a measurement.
{"formula": "PdIn6Sn2", "space_group": "Amm2", "property": "Bader charges", "method": {"name": "r²SCAN, with Bader's analysis of the density", "program": "our DFT code", "known_error": "In our tests on over 100 crystals, our DFT code's and VASP's mean charges of an element differed by 0.01 e in the median, and by about 0.3 e at most, in perchlorates, where our DFT code's match a calculation with all the electrons."}, "notes": ["Sites are numbered by element in the order of the structure's list, and are given only where an element's atoms differ by 0.05 e or more.", "A Bader charge is not an oxidation state: in a salt it's usually smaller, and in an alloy it also counts how the atoms share the space.", "Our own script averages the atoms' charges, and gives any maximum of the density on a bond between two like atoms of a non-metal or metalloid to those atoms.", "Electrons between the atoms, as in an electride, count as an atom's unless the density has a maximum there.", "The values leave out spin–orbit coupling.", "The remaining notes are on the crystal's structure and ground state.", "r²SCAN puts grey tin, the reference for Sn, about 0.1 eV per atom too far below white tin, the metal (against the real difference in Mehl et al., arXiv:2010.07168). So a metal's formation energy can be about 0.1 eV too high for each Sn atom, as our fit to measured intermetallics also finds, with a wide scatter. That changes its energy above the hull only where elemental Sn is a competing phase."], "values": {"mean_charges_e": {"Pd": -0.88, "In": 0.22, "Sn": -0.23}, "charges_of_unlike_sites_e": {"In1": 0.21, "In2": 0.23, "In3": 0.19, "In4": 0.26}, "mean_basin_volumes_Å3": {"Pd": 21.2, "In": 24.0, "Sn": 29.4}}, "structure": {"cell": {"a": 4.172, "b": 14.881, "c": 7.223}, "sites": [["Pd", "2a", 0, 0, 0], ["In", "2a", 0, 0, 0.3944], ["In", "2b", 0.5, 0, 0.7217], ["In", "4d", 0, 0.1723, 0.8187], ["In", "4e", 0.5, 0.1108, 0.1268], ["Sn", "4e", 0.5, 0.19, 0.5035]], "relaxed_in": "r²SCAN", "starting_structure": "a calculated one from the Alexandria database"}, "ground_state": {"method": "r²SCAN", "program": "our DFT code", "energy_above_hull_meV_per_atom": 61, "magnetic_order": "none"}, "run_times": {"this_property": ["Our DFT code, r²SCAN single point with Bader charges (9 atoms, 384 k-points): 52 s on 4 vCPUs (AMD EPYC)."]}}